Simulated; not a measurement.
{"formula": "Ta6NiSn2", "space_group": "P-62m", "property": "optical response and colour of a metal", "method": {"name": "r²SCAN", "program": "dft", "known_error": "In our tests on 21 metals, its reflectance near 633 nm missed the measured one by 4 percentage points in the median, but by 19 to 28 in copper, TiN and AuAl₂, and in an earlier test by 38 in VN."}, "notes": ["The spectrum is that of independent particles, without local fields or spin–orbit coupling. The free electrons' damping isn't calculated, but taken as 0.1 eV. The transitions between bands are smeared by 0.1 eV, and their lifetimes, which would smooth peaks and dips, are left out.", "A reflectance is a flat surface's at normal incidence, and the colour is that of its mirror reflection in daylight. They and ε are means over polarisations. The film is free-standing and has that mean ε, and the sunlight is AM1.5G. The sphere is far smaller than the wavelength, and a value for a range is a mean over photon energy. The dip is the lowest clear local minimum from 390 to 750 nm, and its place is only rough.", "The lowest plasmon is taken as the first energy at which ε₁ rises through zero with an ε₂ under 2, or under 5 if that zero is sharp. The strongest peak of energy loss can lie far higher. Over 8 eV ε₁ often grazes zero, so the plasmon can be many eV wide, and another zero could have counted. Its energy hasn't been tested against measurement."], "structure": {"cell": {"a": 7.345, "c": 3.475}, "sites": [["Ta", "3f", 0.3818, 0, 0], ["Ta", "3g", 0.7588, 0, 0.5], ["Ni", "1a", 0, 0, 0], ["Sn", "2d", "1/3", "2/3", 0.5]], "relaxed_in": "r²SCAN", "starting_structure": "a calculated one from the Alexandria database"}, "values": {"unscreened_plasma_energy_of_free_electrons_eV": 2.51, "least_unscreened_plasma_energy_over_polarisations_eV": 1.98, "polarisation_of_plasmon_and_onset": "along c", "lowest_plasmon_eV": 19.45, "interband_onset_eV": null, "reflectance_percent": {"450 nm": 50, "550 nm": 53, "633 nm": 54, "650 nm": 55}, "permittivity_at_633_nm": {"ε1": 2.8, "ε2": 23}, "dip_in_reflectance": {"wavelength_nm": 600, "reflectance_percent": 51}, "interband_ε2": {"0.5 eV": 74, "0.75 eV": 41, "1 eV": 34, "1.25 eV": 35, "1.5 eV": 31, "2 eV": 22, "3 eV": 15, "5 eV": 12}, "colour_CIELAB": {"L*": 78, "a*": -2, "b*": 2, "C*": 3}, "sunlight_absorbed_by_an_opaque_piece_percent": 44, "daylight_through_a_10_nm_film_percent": 19, "width_of_hyperbolic_range_eV": 0.0, "absorption_of_a_small_sphere_in_water_um2_per_um3": {"400 to 700 nm": 12, "700 to 1350 nm": 3.9}, "mean_interband_ε2_from_800_to_2500_nm": 40}, "ground_state": {"method": "r²SCAN", "program": "dft", "energy_above_hull_meV_per_atom": 95, "magnetic_order": "none"}, "notes_on_the_results": {"notes": ["The free electrons' plasma energy is 2.51 eV (2.0 across c and 3.3 along c). The plasmon is given for light polarised along c, where the crystal conducts best. That polarisation's ε₁ first rises through zero at 0.38 eV, but with an ε₂ of 86 that is too damped to count as a plasmon. The lowest zero that is sharp, or has little loss, is the plasmon at 19.45 eV.", "Up to 8 eV, the mean ε₂ of the transitions between bands has a local peak of 75 at 0.5 eV. For light polarised along c, the ε₂ of the transitions between bands is already over 1 at 0.3 eV, the lowest energy that is looked at, so no onset is given. A clear window, in which it stays under 1 just above the plasmon, is looked for only where the plasmon lies under 5 eV.", "At 633 nm, depending on the polarisation, it reflects 52% across c and 58% along c, a contrast of 6 points.", "The absorption of a small sphere of it in water has no strong, clear peak between 0.5 and 5 eV, but rises to 43 μm² per μm³ by 5 eV. The sphere's plasmon needs ε₁ near −3.5 and a small ε₂.", "From 2.37 eV to 3.07 eV, ε₁ is negative for one polarisation and positive for another, and that is the widest of several such stretches. But to count as hyperbolic it has to be larger in size than ε₂ in both, and no such range is 0.05 eV wide. Within that stretch it comes nearest at 2.88 eV, where ε is 3.8 + 17i across c and −2.8 + 14i along c."]}, "run_times": {"this_property": ["r²SCAN single point with independent-particle optics (9 atoms, 468 k-points, 146 bands, k·p interpolation between the k-points): 2.4 min on 4 vCPUs (AMD EPYC)."]}}